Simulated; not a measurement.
{"formula": "YCl3", "space_group": "C2/m", "property": "band gap under pressure", "method": {"name": "r²SCAN+rVV10, from cells of slightly less and more volume with the shape and atoms relaxed, at 0 K", "program": "dft", "known_error": "In our tests of r²SCAN on nine mostly stiff crystals without moments, the gap's dE/d ln V was on average 1.0 eV from the measured one and its dE/dP 7 meV per GPa, though a soft crystal's error per GPa can be many times that."}, "notes": ["Its molecules, chains or layers are only weakly bound to one another, so the modulus, and any slope per GPa, is rough.", "The remaining notes are on the crystal's structure and ground state.", "A real form can lie above another if it is made at high pressure or temperature. DFT can also misrank two forms, as r²SCAN puts rutile above anatase, and hcp Co above bcc.", "The gap of a halide in r²SCAN+rVV10 is typically 25 to 35% too narrow, by our tests."], "values": {"gap_slope_with_pressure_meV_per_GPa": -323, "gap_slope_with_log_volume_eV": 3.84, "least_direct_gap_slope_with_log_volume_eV": 3.56, "hydrostatic_bulk_modulus_GPa": 11.9}, "structure": {"cell": {"a": 6.855, "b": 11.826, "c": 6.332, "beta": 110.98}, "sites": [["Y", "4g", 0, 0.1663, 0], ["Cl", "4i", 0.22, 0, 0.2527], ["Cl", "8j", 0.2408, 0.178, 0.755]], "relaxed_in": "r²SCAN+rVV10", "starting_structure": "a measured one from the Crystallography Open Database"}, "ground_state": {"method": "r²SCAN+rVV10", "program": "dft", "energy_above_hull_meV_per_atom": 29, "band_gap_eV": 5.02, "magnetic_order": "none"}, "notes_on_the_results": {"notes": ["With 2% less and more volume (steps of 0.02 in ln V), and the shape and atoms relaxed, the pressure changes by +0.26 and −0.22 GPa, which is a bulk modulus of 11.9 GPa. Each 1% of volume changes a by 0.20%, b by 0.20% and c by 0.52%, and the angles too.", "The r²SCAN+rVV10 gap changes by −78 meV when squeezed and by +76 meV when stretched, so dE/d ln V is 3.84 eV and dE/dP is −322.8 meV per GPa.", "The least direct gap changes by −72 meV when squeezed and by +71 meV when stretched, so its dE/d ln V is 3.56 eV and its dE/dP is −299.1 meV per GPa.", "The remaining notes are on the crystal's structure and ground state.", "The crystal lies 29 meV per atom above another structure of this formula, one from our own calculations in space group Cmcm."]}, "run_times": {"this_property": ["r²SCAN+rVV10 relaxation in a fixed cell, 7 runs (8 atoms, 180 k-points): from 8 s (2 steps) to 16 s (5 steps) on 16 vCPUs (AMD EPYC), summing to 78 s.", "r²SCAN+rVV10 single point with band energies, 3 runs (8 atoms, 36 k-points): from 10 s (bands at 44 k-points) to 14 s (bands at 58 k-points) on 4 vCPUs (AMD EPYC), summing to 36 s.", "Together these used 23 vCPU-minutes."]}}